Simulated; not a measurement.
{"formula": "CrSCl", "space_group": "Pmmn", "property": "band gap", "method": {"name": "HSE06, without phonons or spin–orbit coupling", "program": "dft", "known_error": "In our tests on 44 magnetic insulators of 3d metals, HSE06 missed the measured gap, mostly an edge of absorption, by 0.7 eV on average, and was usually too wide."}, "notes": ["The remaining notes are on the crystal's structure and ground state.", "r²SCAN+rVV10 can choose the wrong magnetic order, or give one to a crystal that really has none."], "caution": "The crystal's structure or ground state is in some doubt; see the notes after the results.", "structure": {"origin_choice": 2, "cell": {"a": 3.433, "b": 4.764, "c": 7.311}, "sites": [["Cr", "2a", 0.25, 0.25, 0.1393], ["S", "2b", 0.25, 0.75, 0.0858], ["Cl", "2b", 0.25, 0.75, 0.6389]], "relaxed_in": "r²SCAN+rVV10", "starting_structure": "a calculated one, made by putting other elements into a structure from the Materials Project or the Crystallography Open Database and relaxing it with the learned potential PET-OMat"}, "values": {"band_gap_eV": 1.88, "gap_type": "direct", "valence_top_at": "Γ", "conduction_bottom_at": "Γ", "least_direct_gap_eV": 1.88}, "ground_state": {"method": "r²SCAN+rVV10", "program": "dft", "energy_above_hull_meV_per_atom": 0, "band_gap_eV": 1.0, "magnetic_order": "ferromagnetic", "kind_of_order_is_decided_in_this_method": false}, "notes_on_the_results": {"notes": ["Both edges belong to the majority spin.", "The remaining notes are on the crystal's structure and ground state.", "The magnetic order is undecided, since the lowest states are too close to rank with confidence.", "The gap depends on the order: in r²SCAN+rVV10 and on the same k-points, another state, with opposed spins and no net moment, has a gap that is 0.16 eV wider."]}, "run_times": {"this_property": ["HSE06 single point with band energies (6 atoms, 64 k-points, bands at 2 k-points, spin-polarised): 17 s on 16 vCPUs (Intel Xeon Platinum 8375C)."]}}